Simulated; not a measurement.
{"formula": "Rb2PdSnBr6", "space_group": "Fm-3m", "property": "electric field gradients and quadrupole couplings", "method": {"name": "r²SCAN+rVV10", "program": "dft", "known_error": "In our tests on 74 crystals, none a known magnet or with a U, 83 quadrupole couplings lay typically 10% from the measured ones, but small ones can be far off, and in four salts with nearly degenerate d orbitals Fe's Mössbauer splittings were mostly 1.6 to 3 times too large."}, "notes": ["The gradients are for atoms at rest. Vzz is the tensor's principal value of largest size. A coupling is the size of eQVzz/h, for the isotope's tabulated quadrupole moment Q (Stone, IAEA, INDC(NDS)-0833, 2021).", "Spin–orbit coupling is left out, which can move the gradients at and beside Sn. In our tests it moved some heavy elements' by next to nothing, and Bi's in Bi₂Se₃ by over half.", "The gradients are those of the magnetic state, whose order, uneven filling of the orbitals or slight distortion can give a site a gradient or an asymmetry that the structure's symmetry forbids. Where it makes a site's atoms differ, the largest is given. An NQR line leaves out the hyperfine field of that order, which would split it.", "The remaining notes are on the crystal's structure and ground state.", "Without a U, r²SCAN+rVV10 can turn an insulating oxide or halide with moments into a metal.", "r²SCAN+rVV10 can give a metal moments that are too large, or that the real one lacks, and can choose the wrong order."], "caution": "Some of these results are doubtful; see the notes after them.", "values": {"sites": {"Rb": {"Vzz_1e21_V_per_m2": 0.02}, "Pd": {"Vzz_1e21_V_per_m2": null}, "Sn": {"Vzz_1e21_V_per_m2": -1.92, "asymmetry": 0.0}, "Br": {"Vzz_1e21_V_per_m2": 36.2, "asymmetry": 0.01, "Vzz_axis": "along ⟨100⟩ (along its bonds to Pd and Sn)", "isotope": "79Br", "quadrupole_coupling_size_MHz": 270, "highest_NQR_line_MHz": 135}}}, "structure": {"cell": {"a": 10.845}, "sites": [["Rb", "8c", 0.25, 0.25, 0.25], ["Pd", "4a", 0, 0, 0], ["Sn", "4b", 0.5, 0.5, 0.5], ["Br", "24e", 0.2428, 0, 0]], "relaxed_in": "r²SCAN+rVV10", "starting_structure": "a calculated one from the Open Quantum Materials Database"}, "ground_state": {"method": "r²SCAN+rVV10", "program": "dft", "energy_above_hull_meV_per_atom": 87, "magnetic_order": "antiferromagnetic"}, "notes_on_the_results": {"notes": ["In 10²¹ V/m², Vzz comes out as +0.08 (asymmetry 0.00) at Pd. That isn't given as a value, since it's what is left of large parts that cancel, on which our codes have disagreed.", "Among the atoms of Br, Vzz lies along 3 different directions.", "By Löwdin's projections, Br's p orbital along the axis of Vzz holds 1.59 electrons, and the two across it 1.94 each on average. These counts move charge from anions to cations, so they compare only between sites with like neighbours, and to about 0.03 electron. In our tests such counts followed large changes of a gradient, but not always those of about 10%.", "At Rb and Sn, a coarser mesh of k-points may change the gradient by up to a quarter, or by 0.04 × 10²¹ V/m² where it is small.", "At Rb the asymmetry comes out as 0.00, and 87Rb's coupling and highest NQR line as 0.052 and 0.026 MHz. Only Vzz is given as a value, and it shows only that the gradient is near zero, since in a metal so small a one may be mostly the k-mesh's noise.", "The remaining notes are on the crystal's structure and ground state.", "In its magnetic order, a distortion shifts atoms by up to 0.01 Å, which is averaged out in the structure that is given."]}, "run_times": {"this_property": ["r²SCAN+rVV10 single point with electric field gradients, 2 runs (20 atoms, spin-polarised): 44 s (196 k-points) and 60 s (338 k-points) on 16 vCPUs (Intel Xeon).", "r²SCAN+rVV10 single point (20 atoms, 256 k-points, spin-polarised): 67 s on 16 vCPUs (Intel Xeon).", "Together these used 46 vCPU-minutes."]}}